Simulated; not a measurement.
{"formula": "NaNiIO6", "space_group": "P312", "property": "band gap", "method": {"name": "HSE06, without phonons or spin–orbit coupling, but for the values that name the coupling", "program": "dft", "known_error": "In our tests on eight compounds of Cr, Fe, Co or Ni without moments, HSE06's gap was always wider than the measured one, by 0.5 to 2.3 eV, about as much as it lay above plain r²SCAN's."}, "notes": ["If this gap lies between the filled and the empty d levels of Ni, HSE06 may overstate it, since in pyrite it sets such levels over 1 eV farther apart than GW does (Zhang and Jiang, 2021, Front. Chem. 9, 747972).", "HSE06's band edges were sought on its k-mesh, at points where the ground state's bands lie at or near their edges, and where its own levels pointed to a narrower gap. So a place that symmetry doesn't fix is usually taken from those bands, and is only rough.", "The change that spin–orbit coupling makes to the gap is from HSE06 made self-consistent with it.", "Coordinates of k are in the reciprocal axes of the conventional cell."], "structure": {"cell": {"a": 4.935, "c": 5.189}, "sites": [["Na", "1a", 0, 0, 0], ["Ni", "1d", "1/3", "2/3", 0.5], ["I", "1f", "2/3", "1/3", 0.5], ["O", "6l", 0.003, 0.3737, 0.7019]], "relaxed_in": "r²SCAN", "starting_structure": "a calculated one from the Materials Project"}, "values": {"band_gap_eV": 3.19, "gap_type": "indirect", "valence_top_at": "near k = (0.33, 0.33, 0.17)", "conduction_bottom_at": "near k = (0.67, −0.33, 0.39)", "least_direct_gap_eV": 3.36, "least_direct_gap_at": "near k = (0.67, −0.33, 0.21)", "band_gap_with_spin_orbit_eV": 3.19, "least_direct_gap_with_spin_orbit_eV": 3.32}, "ground_state": {"method": "r²SCAN", "program": "dft", "energy_above_hull_meV_per_atom": 0, "band_gap_eV": 1.75, "band_gap_with_spin_orbit_eV": 1.72, "magnetic_order": "none"}, "run_times": {"this_property": ["HSE06 single point with band energies, 2 runs (9 atoms): 16 s (4×4×4 k-mesh, bands at 4 k-points) and 18 s (96 k-points, bands at 3 k-points) on 16 vCPUs (AMD EPYC).", "HSE06+SOC single point with band energies (9 atoms, 4×4×4 k-mesh, bands at 4 k-points): 2.0 min on 16 vCPUs (AMD EPYC).", "Together these used 41 vCPU-minutes."]}}